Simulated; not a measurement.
{"formula": "Sb2Se3", "space_group": "P2_1/c", "property": "large polarons", "method": {"name": "r²SCAN+rVV10, by Fröhlich's model and Feynman's solution of it, from the band masses, the Born charges and the vibrations at Γ, with the response to a field in r²SCAN", "program": "dft", "known_error": "In our tests on six simple semiconductors and halides, the electrons' coupling lay within 20% of the value that follows from measurements in five (listed by Devreese, arXiv:cond-mat/0004497) and was half of it in CuCl (whose measured phonon we took from memory), and holes, edges of d or f bands and compounds of Pb, Bi or Po weren't tested."}, "notes": ["Spin–orbit coupling is left out. Where an edge is made of the levels of Sb or Se, other than s levels, it can change that carrier's mass severalfold, and the other values change with the mass.", "Masses are in electron masses, at the polar phonons' energy from each band edge, and α is the Fröhlich coupling. The model leaves out short-range forces, which can trap a carrier whatever its α.", "Here k is in the reciprocal vectors of the cell that is given.", "The remaining notes are on the crystal's structure and ground state.", "Without spin–orbit coupling, a narrow gap in r²SCAN+rVV10 of a compound of Sb, Te, Hg or Tl can be too wide as well as too narrow."], "caution": "Some of these results are doubtful; see the notes after them.", "structure": {"cell": {"a": 4.282, "b": 10.232, "c": 13.724, "beta": 107.64}, "sites": [["Sb", "4e", 0.0932, 0.1746, 0.4886], ["Sb", "4e", 0.3639, 0.1816, 0.76], ["Se", "4e", 0.0968, 0.606, 0.6015], ["Se", "4e", 0.3455, 0.0909, 0.345], ["Se", "4e", 0.4089, 0.7021, 0.3798]], "relaxed_in": "r²SCAN+rVV10", "starting_structure": "a calculated one from the Open Quantum Materials Database"}, "values": {"electron_frohlich_coupling": 0.643, "electron_polaron_binding_meV": 13, "electron_polaron_mass_m_e": 0.42, "hole_frohlich_coupling": 0.797, "hole_polaron_binding_meV": 16, "hole_polaron_mass_m_e": 0.62, "mean_longitudinal_polar_phonon_meV": 20}, "ground_state": {"method": "r²SCAN+rVV10", "program": "dft", "energy_above_hull_meV_per_atom": 25, "magnetic_order": "none"}, "notes_on_the_results": {"notes": ["ε∞ is 10.79 and ε₀ is 19.5, and 1/ε∞ − 1/ε₀, as a mean over directions, is 0.0387. The longitudinal polar modes that screen most lie between 12 and 27 meV.", "Electrons, at Γ: the conductivity mass is 0.37, and α uses ⟨√m⟩² = 0.40. Summed over the polar modes, α is 0.64, and with a mean phonon of 20 meV the length √(ħ/2mω) is 22.1 Å. The polaron is bound by 12.7 meV, and its mass is 0.42. With the band's anisotropy, the coupling is taken to add to the polaron's mass as α = 0.72 would in a round band. Another valley at a point near k = (0.22, 0.37, −0.29), 0.14 eV further from the gap, is left out.", "Holes, at a point near k = (0.25, 0, −0.26): the conductivity mass is 0.51, and α uses ⟨√m⟩² = 0.62. Summed over the polar modes, α is 0.80, and with a mean phonon of 20 meV the length √(ħ/2mω) is 17.6 Å. The polaron is bound by 15.9 meV, and its mass is 0.62. With the band's anisotropy, the coupling is taken to add to the polaron's mass as α = 1.05 would in a round band. By direction and band, the masses run from about 0.24 to 1.4 or more, so one mass stands for them only roughly.", "With so narrow a calculated gap, ε∞ and a light band's mass can be far off, and the polarons' values with them.", "The remaining notes are on the crystal's structure and ground state.", "The crystal lies 25 meV per atom above another structure of this formula, a measured one (COD 1537807) in space group Pnma, whose strongest bonds, judged by their lengths, form chains."]}, "run_times": {"this_property": ["r²SCAN+rVV10 finite-difference Γ-point phonons with their ground state (20 atoms, 48 k-points): 5.3 min on 16 vCPUs (AMD EPYC).", "r²SCAN DFPT permittivity and Born charges with their ground state (20 atoms, 48 k-points, further k-points of its own for the field's response): 2.7 min on 16 vCPUs (AMD EPYC).", "r²SCAN+rVV10 single point with band energies, 5 runs (20 atoms, 20 k-points): from 11 s (bands at 6 k-points) to 87 s (bands at 196 k-points) on 16 vCPUs (Intel Xeon), summing to 3.6 min.", "r²SCAN+rVV10 single point with band energies (20 atoms, 20 k-points, bands at 1 k-point): 25 s on 4 vCPUs (Intel Xeon).", "Together these used 3.1 vCPU-hours."]}}